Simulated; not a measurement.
{"material": "amorphous Ca₂Nb₂O₇ on Si", "family": "amorphous insulators on silicon, germanium and other cubic channels", "design": {"channel": "Si", "host": "Ca", "guest": "Nb", "share": 0.5, "nitrogen": 0}, "what": "one periodic stack of amorphous Ca₂Nb₂O₇ and Si(001), with two interfaces", "formula": "Ca20Nb20O86Si88", "method": "A stack is periodic, with two abrupt interfaces on Si(001), and has no native oxide, interlayer, hydrogen or fixed charge. The insulator has just enough extra anions to take the electrons of the faces' cut bonds. The insulator was melted and quenched between the faces by the learned potential PET-MAD, with every mass set to 25 u, under restraints that keep the channel whole, its back bonds free of anions, the anions apart and the film unpolarised. Then r²SCAN relaxed it for up to about eight steps at one k-point, with the channel's inner planes held, and lined up the two sides by the potentials at their atoms. The insulator's edges are medians over 6 cells of the glass alone, which PET-MAD quenched and r²SCAN relaxed. They are from PBE0 with 1/ε∞ of exact exchange, in one snapshot of PET-MAD's zero-point and 300 K vibrations. The channel's edges are HSE06's at r²SCAN's lattice, with the valence edge raised as spin–orbit coupling raises r²SCAN's. The code is our DFT code, but for the channel's lattice and spin–orbit shift and the glass's ε∞, which are VASP's.", "check_against_measurements": {"summary": "This method failed its check, against internal photoemission from one group on 12 channels and photoemission from seven groups on silicon. Between channels, a change in the insulator's conduction edge over the channel's valence edge was 0.68 eV off (root mean square), where 0.5 was allowed and predicting no change gives 0.70. A change of insulator was 0.69 eV off for electrons, against 0.64, and 0.87 for holes, against 0.92. Without silica, both were about twice as far off as predicting no change. Against internal photoemission, the conduction edges of insulators other than silica lay 0.5 eV too low on silicon, on average, and 0.5 eV too high on germanium. Barriers for holes were 0.7 eV too high on average, and Al₂O₃'s and HfO₂'s on silicon 0.9 to 2.3 eV too high. Nine of the alloy channels weren't compared, SiGe among them. The channel's gap, which the barrier for electrons subtracts, is unchecked, as are the density, the permittivity and the bonds.", "properties": {}}, "caveats": ["The potential feels no long-range field, and it sets where the ions near the interface end up, and so the interface's dipole. Melting eight pairs again in r²SCAN moved their mean barriers by up to 0.7 eV, and the standard errors leave that out.", "A stack has a gap if r²SCAN gives it over 0.3 eV at its one k-point. The others are averaged in, and the mean is unsound if they are the majority.", "By our own rule, a cell is partly crystallised if its cations' strongest Bragg peak is over half a perfect crystal's. Glassy ones have 0.15 to 0.4 of it, and some lie between.", "The hybrid's gaps of these glasses can miss those of real films by about 2 eV either way. Silica's is 9.9 eV against a measured 8.9 (Afanas'ev and Stesmans, 2000)."], "this_stack": {"electron_barrier_ev": 1.084, "hole_barrier_ev": 3.801, "r2scan_gap_at_one_k_point_ev": 0.41}, "mean_of_all_stacks": {"electron_barrier_ev": 1.022, "hole_barrier_ev": 3.863, "percent_with_a_gap": 80.0}, "partly_crystallised": false, "strongest_bragg_peak_of_the_cations": 0.185, "mean_atom_of_the_channel_faces": {"bonds_to_insulator_anions": 2.0, "bonds_to_insulator_cations": 0.0, "bonds_along_the_face": 0.0, "share_with_under_four_bonds": 0.0}, "largest_force_left_ev_angstrom": 0.054, "quench_ps": 14.4, "structure_from_learned_potential": {"lattice_angstrom": [[10.88, 0.0, 0.0], [0.0, 10.88, 0.0], [0.0, 0.0, 32.425]], "sites_fractional": [["Si", 0.0156, 0.0335, 0.4275], ["Si", 0.2383, 0.2269, 0.4253], ["Si", 0.97, 0.4835, 0.4193], ["Si", 0.2704, 0.7768, 0.4192], ["Si", 0.4744, 0.9824, 0.4212], ["Si", 0.77, 0.2742, 0.422], ["Si", 0.5335, 0.5157, 0.425], ["Si", 0.7285, 0.7326, 0.4189], ["Si", 0.1277, 0.3741, 0.3827], ["Si", 0.3708, 0.1242, 0.3784], ["Si", 0.1179, 0.883, 0.3816], ["Si", 0.3802, 0.622, 0.3822], ["Si", 0.6284, 0.3772, 0.3785], ["Si", 0.8775, 0.1302, 0.3801], ["Si", 0.6194, 0.8759, 0.3784], ["Si", 0.8696, 0.626, 0.3764], ["Si", 0.003, 0.2527, 0.3371], ["Si", 0.2465, 0.9993, 0.3363], ["Si", 0.0008, 0.7527, 0.3372], ["Si", 0.251, 0.5, 0.3387], ["Si", 0.4997, 0.2503, 0.3373], ["Si", 0.7511, 0.0015, 0.3376], ["Si", 0.4979, 0.7481, 0.3364], ["Si", 0.7488, 0.4993, 0.3346], ["Si", 0.125, 0.125, 0.2936], ["Si", 0.375, 0.375, 0.2936], ["Si", 0.125, 0.625, 0.2936], ["Si", 0.375, 0.875, 0.2936], ["Si", 0.625, 0.125, 0.2936], ["Si", 0.875, 0.375, 0.2936], ["Si", 0.625, 0.625, 0.2936], ["Si", 0.875, 0.875, 0.2936], ["Si", 0.0, 0.0, 0.2517], ["Si", 0.25, 0.25, 0.2517], ["Si", 0.0, 0.5, 0.2517], ["Si", 0.25, 0.75, 0.2517], ["Si", 0.5, 0.0, 0.2517], ["Si", 0.75, 0.25, 0.2517], ["Si", 0.5, 0.5, 0.2517], ["Si", 0.75, 0.75, 0.2517], ["Si", 0.125, 0.375, 0.2097], ["Si", 0.375, 0.125, 0.2097], ["Si", 0.125, 0.875, 0.2097], ["Si", 0.375, 0.625, 0.2097], ["Si", 0.625, 0.375, 0.2097], ["Si", 0.875, 0.125, 0.2097], ["Si", 0.625, 0.875, 0.2097], ["Si", 0.875, 0.625, 0.2097], ["Si", 0.0, 0.25, 0.1678], ["Si", 0.25, 0.0, 0.1678], ["Si", 0.0, 0.75, 0.1678], ["Si", 0.25, 0.5, 0.1678], ["Si", 0.5, 0.25, 0.1678], ["Si", 0.75, 0.0, 0.1678], ["Si", 0.5, 0.75, 0.1678], ["Si", 0.75, 0.5, 0.1678], ["Si", 0.125, 0.125, 0.1258], ["Si", 0.375, 0.375, 0.1258], ["Si", 0.125, 0.625, 0.1258], ["Si", 0.375, 0.875, 0.1258], ["Si", 0.625, 0.125, 0.1258], ["Si", 0.875, 0.375, 0.1258], ["Si", 0.625, 0.625, 0.1258], ["Si", 0.875, 0.875, 0.1258], ["Si", 0.0003, 0.996, 0.0837], ["Si", 0.2551, 0.248, 0.0864], ["Si", 0.9966, 0.5055, 0.0856], ["Si", 0.2491, 0.7555, 0.0815], ["Si", 0.4962, 0.0029, 0.0822], ["Si", 0.7481, 0.2519, 0.0853], ["Si", 0.5042, 0.4997, 0.0822], ["Si", 0.7516, 0.7508, 0.0816], ["Si", 0.1286, 0.3767, 0.0499], ["Si", 0.3712, 0.1338, 0.04], ["Si", 0.1273, 0.8888, 0.0368], ["Si", 0.3787, 0.6279, 0.0407], ["Si", 0.6394, 0.3788, 0.0399], ["Si", 0.8728, 0.1249, 0.0455], ["Si", 0.6302, 0.8856, 0.0401], ["Si", 0.8773, 0.6214, 0.0387], ["Si", 0.0078, 0.2497, 0.0104], ["Si", 0.2189, 0.0502, 0.9938], ["Si", 0.023, 0.7336, 0.999], ["Si", 0.2288, 0.5098, 0.0059], ["Si", 0.5179, 0.2457, 0.0005], ["Si", 0.7304, 0.0407, 0.9986], ["Si", 0.5302, 0.7347, 0.0018], ["Si", 0.8036, 0.4554, 0.9959], ["Nb", 0.0931, 0.6595, 0.4992], ["O", 0.0761, 0.9832, 0.6315], ["Ca", 0.3058, 0.3785, 0.7944], ["O", 0.7696, 0.1382, 0.6224], ["Ca", 0.0062, 0.9871, 0.5377], ["O", 0.5544, 0.5687, 0.8946], ["O", 0.9975, 0.7686, 0.5286], ["Ca", 0.9617, 0.81, 0.6373], ["O", 0.5812, 0.109, 0.8111], ["O", 0.7636, 0.7454, 0.9114], ["O", 0.3154, 0.1338, 0.6718], ["O", 0.4612, 0.3005, 0.9589], ["Nb", 0.1343, 0.6092, 0.9247], ["Nb", 0.0903, 0.2908, 0.8793], ["Nb", 0.0079, 0.6421, 0.7369], ["Nb", 0.1483, 0.0541, 0.8157], ["Ca", 0.0189, 0.313, 0.7312], ["O", 0.8136, 0.2645, 0.7473], ["Ca", 0.7118, 0.2779, 0.6766], ["O", 0.0762, 0.4674, 0.8972], ["O", 0.6048, 0.3587, 0.6165], ["O", 0.2317, 0.2675, 0.9056], ["O", 0.0448, 0.6166, 0.6228], ["O", 0.1332, 0.8885, 0.8192], ["O", 0.2952, 0.6509, 0.9226], ["O", 0.7142, 0.2173, 0.4634], ["O", 0.9969, 0.1829, 0.6756], ["O", 0.9234, 0.2471, 0.9041], ["O", 0.0807, 0.0987, 0.866], ["O", 0.4558, 0.9358, 0.7573], ["O", 0.1274, 0.6216, 0.9933], ["O", 0.8413, 0.7079, 0.7395], ["Ca", 0.8288, 0.1069, 0.7937], ["O", 0.4795, 0.5851, 0.5867], ["Nb", 0.4746, 0.9516, 0.8235], ["O", 0.0138, 0.7442, 0.9479], ["O", 0.3156, 0.405, 0.6435], ["O", 0.3732, 0.8764, 0.4343], ["Ca", 0.4641, 0.9967, 0.6662], ["O", 0.5207, 0.767, 0.9523], ["Ca", 0.7804, 0.298, 0.5732], ["O", 0.0053, 0.5565, 0.463], ["O", 0.3231, 0.065, 0.8168], ["Ca", 0.9384, 0.8427, 0.886], ["O", 0.3077, 0.271, 0.4662], ["O", 0.709, 0.8848, 0.5372], ["O", 0.2259, 0.2717, 0.7362], ["O", 0.0731, 0.5132, 0.7069], ["O", 0.8728, 0.9518, 0.5912], ["O", 0.8556, 0.3992, 0.6355], ["Nb", 0.6598, 0.6375, 0.9332], ["Nb", 0.4575, 0.4261, 0.602], ["O", 0.8754, 0.7879, 0.8247], ["Nb", 0.7015, 0.0015, 0.5796], ["O", 0.2872, 0.0056, 0.9523], ["O", 0.757, 0.3107, 0.8251], ["O", 0.979, 0.1787, 0.5757], ["Ca", 0.5846, 0.7186, 0.63], ["Ca", 0.731, 0.0017, 0.4764], ["O", 0.9119, 0.3488, 0.9877], ["O", 0.0429, 0.0902, 0.7707], ["O", 0.8297, 0.0306, 0.8634], ["O", 0.232, 0.459, 0.9595], ["Ca", 0.5206, 0.2311, 0.4911], ["Ca", 0.2172, 0.602, 0.6656], ["O", 0.4368, 0.3079, 0.8591], ["O", 0.4962, 0.3114, 0.7026], ["O", 0.6167, 0.1347, 0.9881], ["Ca", 0.3866, 0.4442, 0.9133], ["O", 0.4976, 0.57, 0.6698], ["Nb", 0.5826, 0.2678, 0.8322], ["O", 0.875, 0.9507, 0.6812], ["Ca", 0.4054, 0.1535, 0.9116], ["Ca", 0.5161, 0.6195, 0.8264], ["O", 0.601, 0.825, 0.6944], ["Ca", 0.3248, 0.4433, 0.5027], ["Nb", 0.2166, 0.7099, 0.822], ["O", 0.6348, 0.6277, 0.9956], ["O", 0.7906, 0.6778, 0.6252], ["Nb", 0.8915, 0.5454, 0.6104], ["O", 0.2111, 0.7309, 0.4641], ["O", 0.5501, 0.3905, 0.7908], ["O", 0.5285, 0.0392, 0.4629], ["O", 0.6342, 0.6249, 0.437], ["O", 0.354, 0.8071, 0.6814], ["O", 0.6438, 0.2098, 0.891], ["O", 0.0738, 0.7647, 0.7039], ["Nb", 0.7562, 0.7528, 0.7906], ["O", 0.4979, 0.4496, 0.4675], ["O", 0.4226, 0.3455, 0.5532], ["Nb", 0.5124, 0.4982, 0.7192], ["O", 0.6667, 0.1346, 0.5447], ["O", 0.4868, 0.9867, 0.8787], ["O", 0.1309, 0.1265, 0.4383], ["O", 0.9208, 0.4777, 0.7683], ["O", 0.7554, 0.9335, 0.7639], ["O", 0.0862, 0.6487, 0.7884], ["Nb", 0.7934, 0.1371, 0.9039], ["Nb", 0.4242, 0.7865, 0.733], ["O", 0.3059, 0.566, 0.8313], ["O", 0.1055, 0.1538, 0.9864], ["O", 0.1804, 0.5632, 0.5324], ["O", 0.58, 0.933, 0.6132], ["O", 0.8729, 0.3791, 0.4353], ["O", 0.7962, 0.0307, 0.9524], ["O", 0.8488, 0.5159, 0.5556], ["O", 0.7668, 0.5006, 0.9493], ["O", 0.3646, 0.8112, 0.8405], ["O", 0.1161, 0.7096, 0.8745], ["Ca", 0.368, 0.8442, 0.9133], ["O", 0.2919, 0.7441, 0.7655], ["Nb", 0.7239, 0.9408, 0.7073], ["Nb", 0.328, 0.2907, 0.6909], ["Nb", 0.7676, 0.4151, 0.7739], ["O", 0.9525, 0.0045, 0.4715], ["O", 0.345, 0.4775, 0.7314], ["O", 0.602, 0.8214, 0.8169], ["Nb", 0.9502, 0.1044, 0.626], ["Ca", 0.0961, 0.0077, 0.7014], ["O", 0.7173, 0.5869, 0.804], ["Ca", 0.7867, 0.7019, 0.52], ["O", 0.1299, 0.3033, 0.8245], ["O", 0.6889, 0.4593, 0.7228], ["O", 0.7861, 0.7959, 0.4591], ["O", 0.5249, 0.6488, 0.7531], ["O", 0.6396, 0.0808, 0.6969]]}, "structure_after_r2scan": {"lattice_angstrom": [[10.88, 0.0, 0.0], [0.0, 10.88, 0.0], [0.0, 0.0, 32.425]], "sites_fractional": [["Si", 0.0149, 0.03, 0.425], ["Si", 0.2358, 0.2248, 0.4223], ["Si", 0.9674, 0.4806, 0.4173], ["Si", 0.2707, 0.7737, 0.4167], ["Si", 0.4741, 0.979, 0.4186], ["Si", 0.7686, 0.27, 0.4196], ["Si", 0.5321, 0.514, 0.422], ["Si", 0.7278, 0.73, 0.4164], ["Si", 0.1268, 0.3743, 0.3819], ["Si", 0.3706, 0.1229, 0.377], ["Si", 0.1171, 0.8799, 0.3808], ["Si", 0.3792, 0.6202, 0.3807], ["Si", 0.6271, 0.3745, 0.377], ["Si", 0.877, 0.1272, 0.3788], ["Si", 0.6197, 0.8745, 0.3769], ["Si", 0.8697, 0.6243, 0.3751], ["Si", 0.0022, 0.2519, 0.3365], ["Si", 0.2455, 0.9978, 0.3356], ["Si", 0.0004, 0.7514, 0.3363], ["Si", 0.2498, 0.4991, 0.3377], ["Si", 0.4987, 0.249, 0.3361], ["Si", 0.7506, 0.0004, 0.3366], ["Si", 0.4974, 0.747, 0.3355], ["Si", 0.748, 0.4977, 0.3338], ["Si", 0.125, 0.125, 0.2936], ["Si", 0.375, 0.375, 0.2936], ["Si", 0.125, 0.625, 0.2936], ["Si", 0.375, 0.875, 0.2936], ["Si", 0.625, 0.125, 0.2936], ["Si", 0.875, 0.375, 0.2936], ["Si", 0.625, 0.625, 0.2936], ["Si", 0.875, 0.875, 0.2936], ["Si", 0.0, 0.0, 0.2517], ["Si", 0.25, 0.25, 0.2517], ["Si", 0.0, 0.5, 0.2517], ["Si", 0.25, 0.75, 0.2517], ["Si", 0.5, 0.0, 0.2517], ["Si", 0.75, 0.25, 0.2517], ["Si", 0.5, 0.5, 0.2517], ["Si", 0.75, 0.75, 0.2517], ["Si", 0.125, 0.375, 0.2097], ["Si", 0.375, 0.125, 0.2097], ["Si", 0.125, 0.875, 0.2097], ["Si", 0.375, 0.625, 0.2097], ["Si", 0.625, 0.375, 0.2097], ["Si", 0.875, 0.125, 0.2097], ["Si", 0.625, 0.875, 0.2097], ["Si", 0.875, 0.625, 0.2097], ["Si", 0.0, 0.25, 0.1678], ["Si", 0.25, 0.0, 0.1678], ["Si", 0.0, 0.75, 0.1678], ["Si", 0.25, 0.5, 0.1678], ["Si", 0.5, 0.25, 0.1678], ["Si", 0.75, 0.0, 0.1678], ["Si", 0.5, 0.75, 0.1678], ["Si", 0.75, 0.5, 0.1678], ["Si", 0.125, 0.125, 0.1258], ["Si", 0.375, 0.375, 0.1258], ["Si", 0.125, 0.625, 0.1258], ["Si", 0.375, 0.875, 0.1258], ["Si", 0.625, 0.125, 0.1258], ["Si", 0.875, 0.375, 0.1258], ["Si", 0.625, 0.625, 0.1258], ["Si", 0.875, 0.875, 0.1258], ["Si", 0.9997, 0.9954, 0.0833], ["Si", 0.2558, 0.2469, 0.0861], ["Si", 0.9971, 0.505, 0.0852], ["Si", 0.2483, 0.7537, 0.0812], ["Si", 0.4962, 0.0022, 0.082], ["Si", 0.7484, 0.2508, 0.0851], ["Si", 0.5051, 0.4985, 0.082], ["Si", 0.7512, 0.7493, 0.0812], ["Si", 0.1258, 0.3721, 0.0496], ["Si", 0.3705, 0.1313, 0.0393], ["Si", 0.1246, 0.8851, 0.036], ["Si", 0.3766, 0.624, 0.0401], ["Si", 0.6392, 0.3764, 0.0393], ["Si", 0.8703, 0.1221, 0.0448], ["Si", 0.627, 0.8818, 0.0391], ["Si", 0.8749, 0.618, 0.0376], ["Si", 0.0056, 0.246, 0.0093], ["Si", 0.2163, 0.0466, 0.994], ["Si", 0.0205, 0.7286, 0.9983], ["Si", 0.226, 0.5045, 0.0057], ["Si", 0.5183, 0.2429, 0.0004], ["Si", 0.7271, 0.0365, 0.9983], ["Si", 0.527, 0.7296, 0.0011], ["Si", 0.8022, 0.4512, 0.9951], ["Nb", 0.0961, 0.6526, 0.4968], ["O", 0.0698, 0.9617, 0.6347], ["Ca", 0.2951, 0.3648, 0.7909], ["O", 0.7649, 0.1152, 0.6205], ["Ca", 0.005, 0.9763, 0.5347], ["O", 0.5456, 0.5573, 0.8938], ["O", 0.9993, 0.7598, 0.5266], ["Ca", 0.9586, 0.7866, 0.6341], ["O", 0.5669, 0.0942, 0.8087], ["O", 0.7523, 0.7351, 0.909], ["O", 0.3227, 0.1245, 0.6645], ["O", 0.4603, 0.2984, 0.9586], ["Nb", 0.1275, 0.594, 0.9248], ["Nb", 0.0873, 0.2749, 0.8798], ["Nb", 0.9902, 0.6206, 0.736], ["Nb", 0.1335, 0.0437, 0.8157], ["Ca", 0.0071, 0.2893, 0.7311], ["O", 0.7969, 0.2481, 0.7464], ["Ca", 0.7027, 0.2564, 0.675], ["O", 0.0741, 0.4527, 0.8952], ["O", 0.5982, 0.3324, 0.6138], ["O", 0.2279, 0.2535, 0.9063], ["O", 0.0409, 0.5925, 0.6203], ["O", 0.1198, 0.8773, 0.8172], ["O", 0.2847, 0.6411, 0.9176], ["O", 0.7128, 0.2117, 0.461], ["O", 0.9782, 0.1576, 0.6774], ["O", 0.9161, 0.2359, 0.9019], ["O", 0.0765, 0.0826, 0.8678], ["O", 0.4446, 0.9195, 0.7544], ["O", 0.1271, 0.6176, 0.9918], ["O", 0.8256, 0.6912, 0.7391], ["Ca", 0.8078, 0.091, 0.7938], ["O", 0.4826, 0.5625, 0.5828], ["Nb", 0.4573, 0.9389, 0.8214], ["O", 0.0094, 0.735, 0.9466], ["O", 0.3102, 0.3874, 0.6398], ["O", 0.3717, 0.8745, 0.4317], ["Ca", 0.4531, 0.9711, 0.6619], ["O", 0.5111, 0.7574, 0.9511], ["Ca", 0.7773, 0.2753, 0.5718], ["O", 0.0003, 0.5532, 0.4616], ["O", 0.3091, 0.0465, 0.812], ["Ca", 0.9265, 0.8294, 0.8865], ["O", 0.3065, 0.2679, 0.4634], ["O", 0.7104, 0.8604, 0.5359], ["O", 0.2165, 0.253, 0.7319], ["O", 0.0535, 0.4916, 0.7055], ["O", 0.8743, 0.9319, 0.5891], ["O", 0.8484, 0.3752, 0.6336], ["Nb", 0.6523, 0.6266, 0.9323], ["Nb", 0.4539, 0.4056, 0.5991], ["O", 0.8617, 0.7715, 0.8247], ["Nb", 0.7017, 0.9775, 0.5777], ["O", 0.2825, 0.0006, 0.9517], ["O", 0.7424, 0.2964, 0.8241], ["O", 0.9812, 0.1586, 0.5771], ["Ca", 0.583, 0.6969, 0.6269], ["Ca", 0.7289, 0.9951, 0.4759], ["O", 0.9116, 0.3456, 0.9855], ["O", 0.0231, 0.0792, 0.7717], ["O", 0.8207, 0.0209, 0.8632], ["O", 0.2244, 0.4534, 0.9585], ["Ca", 0.5171, 0.2267, 0.4856], ["Ca", 0.2058, 0.5783, 0.6665], ["O", 0.4262, 0.296, 0.8586], ["O", 0.4901, 0.2972, 0.7012], ["O", 0.6158, 0.1321, 0.9848], ["Ca", 0.3803, 0.4337, 0.9132], ["O", 0.4972, 0.5483, 0.6668], ["Nb", 0.569, 0.2519, 0.8315], ["O", 0.8595, 0.9227, 0.678], ["Ca", 0.4064, 0.1438, 0.915], ["Ca", 0.5004, 0.6108, 0.8268], ["O", 0.5882, 0.8035, 0.6919], ["Ca", 0.3269, 0.4371, 0.5008], ["Nb", 0.1993, 0.6961, 0.8215], ["O", 0.6325, 0.6237, 0.9945], ["O", 0.7877, 0.6551, 0.6241], ["Nb", 0.887, 0.5221, 0.609], ["O", 0.2139, 0.7227, 0.4614], ["O", 0.5367, 0.3709, 0.7884], ["O", 0.5287, 0.0341, 0.4606], ["O", 0.6329, 0.6224, 0.4342], ["O", 0.3408, 0.7848, 0.6793], ["O", 0.6339, 0.1942, 0.8894], ["O", 0.0552, 0.7421, 0.702], ["Nb", 0.7423, 0.7378, 0.7907], ["O", 0.4967, 0.4457, 0.4643], ["O", 0.4201, 0.3277, 0.55], ["Nb", 0.5033, 0.4819, 0.7171], ["O", 0.6759, 0.1086, 0.5414], ["O", 0.469, 0.9768, 0.8762], ["O", 0.1287, 0.1248, 0.4354], ["O", 0.9073, 0.4596, 0.7681], ["O", 0.7461, 0.9165, 0.7622], ["O", 0.0725, 0.6343, 0.7864], ["Nb", 0.7859, 0.1266, 0.904], ["Nb", 0.4074, 0.7691, 0.7315], ["O", 0.2927, 0.5532, 0.8269], ["O", 0.103, 0.1502, 0.9848], ["O", 0.1818, 0.5553, 0.5299], ["O", 0.5761, 0.9098, 0.6102], ["O", 0.8699, 0.3766, 0.4328], ["O", 0.7938, 0.0196, 0.952], ["O", 0.8458, 0.4956, 0.5543], ["O", 0.7618, 0.4925, 0.9481], ["O", 0.35, 0.7975, 0.8385], ["O", 0.1016, 0.6935, 0.872], ["Ca", 0.3569, 0.8363, 0.914], ["O", 0.2733, 0.7337, 0.7634], ["Nb", 0.7099, 0.9181, 0.7056], ["Nb", 0.3227, 0.2749, 0.6875], ["Nb", 0.7528, 0.399, 0.7732], ["O", 0.9517, 0.0001, 0.4693], ["O", 0.3312, 0.4631, 0.7253], ["O", 0.5871, 0.8091, 0.8148], ["Nb", 0.9447, 0.0815, 0.6263], ["Ca", 0.0602, 0.9717, 0.7056], ["O", 0.701, 0.5717, 0.8027], ["Ca", 0.7906, 0.683, 0.5147], ["O", 0.1289, 0.2782, 0.8243], ["O", 0.6794, 0.4454, 0.7214], ["O", 0.7859, 0.7915, 0.4569], ["O", 0.5066, 0.6307, 0.7518], ["O", 0.629, 0.0584, 0.6934]]}, "definitions": "The barrier for holes is the channel's valence edge less the insulator's, and that for electrons is the insulator's conduction edge less the channel's. By our own rule, the glass's valence edge passes over one filled level for every 20 anions, which in oxides usually puts it 0.2 to 0.7 eV under the highest, and with nitrogen can put it further. Its conduction edge passes over up to as many empty levels that are spread over fewer than ten atoms.", "run_times": ["r²SCAN and HSE06 on the channel's crystal in our DFT code (8 atoms): 26 s on 16 vCPUs (Intel Xeon).", "melt, quench and vibrations of the glass with PET-MAD, 6 runs (99 atoms): 1,328 to 2,521 s each on 4 vCPUs (AMD EPYC, Intel Xeon).", "r²SCAN relaxation of the glass in our DFT code, 6 runs (99 atoms): 115 to 807 s each on 16 vCPUs (AMD EPYC, Intel Xeon).", "levels of the glass in our DFT code, once with HSE06 and twice with dielectric-dependent PBE0, 6 runs (99 atoms): 326 to 483 s each on 16 vCPUs (AMD EPYC, Intel Xeon).", "melt and quench of the insulator on the channel with PET-MAD, 10 runs (214 atoms): 561 to 1,472 s each on 16 vCPUs (AMD EPYC, Intel Xeon).", "r²SCAN relaxation of the stack in our DFT code, 10 runs (214 atoms): 113 to 290 s each on 16 vCPUs (AMD EPYC, Intel Xeon)."]}